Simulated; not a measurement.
{"step": "(Cp)* → cyclo[CCHCHCHCH]* + H*", "abbreviations": {"Cp": "cyclopentadienyl, C5H5"}, "face": "W(110)", "about": "Part of a network of reactions for the thermal atomic layer deposition of W on itself. The slab was cut from the crystal at rev-vdW-DF2's lattice (a = 3.172 Å), and is 6.7 Å thick, with its lowest 50% of atoms held. In rev-vdW-DF2's tests of this slab with Cl, CO and an adatom, a finer k-mesh than the energies' moved an energy of adsorption by up to 0.04 eV (2.1%), a wider cell (where the site was the same) by 0.010 eV (0.5%), and more held layers by 0.02 eV (0.8%), where the percentages are of those energies' mean size.", "method": "Plane-wave PAW DFT in our DFT code. rev-vdW-DF2 made the structures and vibrations, from starts that learned potentials proposed, and r²SCAN+rVV10, optB88-vdW and RPBE are single points on those structures. optB88-vdW is close kin to rev-vdW-DF2, so their agreement shows little, and RPBE has no dispersion, so it binds large fragments too weakly. A star marks what is adsorbed. Each fragment is alone in its cell on a clean face, where a film that grows is crowded and rough. Energies are electronic, with no zero-point energy unless they say so. The slab is W64, with its lowest 32 atoms held, in a cell of 1.14 nm² by 22.5 Å, with a dipole correction. Its k-mesh is 3×3 for structures and 3×3 for energies, which are extrapolated from a Gaussian smearing of 0.2 eV. Each energy had a search for lower electronic states. rev-vdW-DF2's also tested for a magnet, and the other methods have spin only where it found one. Wavenumbers are with the slab held still, so by the reduced mass the stretch of a bond to one of its atoms is too low, by up to about half where that atom is much the lighter. Reactants and products are each at their lowest found, and apart, from runs that aren't among those timed here. Atoms count as bonded within 1.22 times the sum of their covalent radii plus 0.1 Å, and hollows of different stacking aren't told apart.", "search": "The learned potential PET-MAD began 18 scans and 40 guesses with the bonds half made, and refined the lowest, which it also tried at 24 other places. Another learned potential climbed from 32 copies of the lowest tops. DFT tried 4 of the lowest paths, and a lower one may exist. Moves between sites and conformers are taken to be faster than the step. One calculator jumped between all these structures, which is the likely cause of any warning on its trajectory's energy.", "known_errors": ["Against 15 barriers of small molecules on Ru, Rh, Ir and NiAl, derived from measurements (three are those of functionals that match molecular beams, one of them RPBE), the mean absolute error was 0.41 eV (46% of the mean size) in rev-vdW-DF2, 0.50 (55%) in r²SCAN+rVV10, 0.35 (39%) in optB88-vdW and 0.16 (18%) in RPBE. On average rev-vdW-DF2 put the 7 from the gas 0.56 eV (77%) too low, the 5 splittings on the surface 0.29 eV (31%) too low and the 3 recombinations 0.28 eV (22%) too high. In rev-vdW-DF2, 29 differences between them of over 0.2 eV (0.87 on average) were 58% off, and 86% had the right sign. So rev-vdW-DF2 missed our pass mark (0.2 eV and 25%, with differences under 50% off and 85% right in sign). RPBE met it. Trends between faces are barely tested. No measured case had a halogen, a precursor or a large ligand, or was on Mo or a silicide.", "A random 162 steps were searched again on PET-MAD alone, about three times as hard and from another seed. In rev-vdW-DF2 its top was over 0.1 eV lower (about 14% of a typical barrier) in 24, and that much higher in 11. Only 10 of the lower ones were converged saddles that lead to the products, and those were at most 0.5 eV lower.", "As a test of the program alone, VASP made r²SCAN+rVV10 single points on the same structures for 1099 steps of smaller fragments without spin. Its barriers differed from our DFT code's by a mean 0.004 eV (0.6% of their mean size), and by at most 0.03."], "outcome": "The top is a saddle that was converged on DFT's forces, with a negative curvature along its mode. DFT relaxations from its two sides gave the structures before and after it. Those could stop at 0.05 eV/Å, so either may be a shelf and no true minimum.", "top_above_the_reactants_eV": {"rev-vdW-DF2": 0.91, "r²SCAN+rVV10": 0.95, "optB88-vdW": 0.95, "RPBE": 0.94, "range": "0.04 eV, 4% of their mean size (0.04 eV without RPBE)"}, "reaction_energy_eV": {"rev-vdW-DF2": -0.29, "r²SCAN+rVV10": -0.45, "optB88-vdW": -0.25, "RPBE": -0.27, "range": "0.20 eV, 63% of their mean size (0.20 eV without RPBE)", "signs": "agree"}, "rates": {"about": "By transition-state theory, at kT/h over the highest in free energy of the top and the two sides, with no tunnelling, diffusion or count of equivalent paths. Where two fragments meet, a constant is per site, and is to be multiplied by both coverages. The adsorbate's atoms vibrate harmonically on a rigid slab, with imaginary modes and those under 50 cm⁻¹ raised to that, which understates the entropy of what is loosely bound.", "°C": [200, 300, 400], "forward": {"rev-vdW-DF2_zero_point_change_to_the_top_eV": -0.18, "rev-vdW-DF2_prefactor_over_the_top_at_300_°C_per_s": "1.5e+13", "log10_rate_constant_per_s": {"rev-vdW-DF2": [5.3, 6.8, 7.8], "r²SCAN+rVV10": [4.9, 6.5, 7.5], "optB88-vdW": [4.9, 6.5, 7.5], "RPBE": [5.1, 6.6, 7.6], "range": [0.4, 0.3, 0.3], "range_without_RPBE": [0.4, 0.3, 0.3]}}, "backward": {"rev-vdW-DF2_zero_point_change_to_the_top_eV": -0.08, "rev-vdW-DF2_prefactor_over_the_top_at_300_°C_per_s": "2.3e+13", "log10_rate_constant_per_s": {"rev-vdW-DF2": [1.3, 3.5, 5.1], "r²SCAN+rVV10": [-0.7, 1.8, 3.6], "optB88-vdW": [1.3, 3.5, 5.1], "RPBE": [1.2, 3.4, 5.0], "range": [2.0, 1.7, 1.5], "range_without_RPBE": [2.0, 1.7, 1.5]}}}, "in_rev-vdW-DF2": {"apart": {"(Cp)*": "C to 1 W; C to 2 W (×4)", "cyclo[CCHCHCHCH]*": "C to 2 W (×3); C to 1 W (×2)", "H*": "H to 3 W"}, "along_the_path": {"before": {"eV_against_the_top_on_the_structures_mesh": -0.89, "parting_C1–H2_Å": 1.11, "bonded": "C to 3 W; C to 1 W (×2); C to 2 W (×2)"}, "top": {"eV_against_the_top_on_the_structures_mesh": 0.0, "parting_C1–H2_Å": 1.63, "bonded": "C to 3 W; H to 1 W; C to 1 W (×2); C to 2 W (×2)"}, "after": {"eV_against_the_top_on_the_structures_mesh": -0.95, "parting_C1–H2_Å": 2.67, "bonded": "C to 3 W; H to 3 W; C to 1 W (×2); C to 2 W (×2)"}}, "at_the_top": {"bonds_to_the_slab_Å": {"C1–W(s)": [2.14, 2.5, 2.64], "H2–W(s)": [1.84], "C3–W(s)": [2.15], "C5–W(s)": [2.48, 2.55], "C7–W(s)": [2.5, 2.56], "C9–W(s)": [2.15]}, "own_bonds_Å": {"C1–C3": 1.5, "C3–C5": 1.48, "C5–C7": 1.48, "C1–C9": 1.48, "C7–C9": 1.47}, "bader_charge_e": -1.26, "bader_charges_e": {"C1": -0.42, "C3": -0.25, "C5": -0.24, "C7": -0.23, "C9": -0.25}, "work_function_eV": {"clean": 5.02, "with_it": 4.43}, "d_band_centre_of_the_bonded_atoms_when_clean_eV": 0.0, "largest_move_of_a_slab_atom_Å": 0.11, "wavenumbers_cm-1": "1166i 109 157 182 200 279 380 515 594 601 648 706 722 749 806 857 884 927 956 1003 1062 1132 1168 1250 1263 1608 3067 3073 3078 3087", "structure_Å": "C1 0.00 0.00 1.77; H2 -1.57 0.47 1.75; C3 1.32 0.60 2.15; H4 1.41 1.44 2.84; C5 2.23 -0.57 2.20; H6 3.19 -0.53 2.73; C7 1.41 -1.80 2.21; H8 1.75 -2.71 2.71; C9 -0.01 -1.42 2.18; H10 -0.77 -1.89 2.80; W(s) -0.97 0.82 0.05; W(s) 0.02 -1.83 0.06; W(s) 1.87 0.79 0.08; W(s) 2.76 -1.79 0.11"}}, "run_times": ["a search for a fragment's poses with the learned potential PET-MAD (74 atoms): 414 s on 16 vCPUs (Intel Xeon).", "a search for a step's saddles with the learned potential PET-MAD (74 atoms): 1,727 s on 16 vCPUs (Intel Xeon).", "rev-vdW-DF2 search for a saddle and its ends in our DFT code, with the learned potential PET-MAD choosing the steps, 2 runs (74 atoms): 1,371 to 2,763 s each on 16 vCPUs (AMD EPYC, Intel Xeon).", "rev-vdW-DF2 relaxation of a slab in our DFT code (64 atoms): 78 s on 16 vCPUs (Intel Xeon).", "rev-vdW-DF2 single point on a slab in our DFT code, with a search for lower electronic states, 3 runs (64 to 74 atoms): 35 to 337 s each on 16 vCPUs (AMD EPYC).", "r²SCAN+rVV10 single point on a slab in our DFT code, with a search for lower electronic states, 2 runs (64 to 74 atoms): 196 to 309 s each on 16 vCPUs (Intel Xeon).", "optB88-vdW single point on a slab in our DFT code, with a search for lower electronic states, 2 runs (64 to 74 atoms): 51 to 75 s each on 16 vCPUs (AMD EPYC).", "RPBE single point on a slab in our DFT code, with a search for lower electronic states, 2 runs (64 to 74 atoms): 36 to 56 s each on 16 vCPUs (AMD EPYC, Intel Xeon).", "searches for saddles and their ends with a learned potential, and not DFT (74 atoms): 9 s on one shared H100.", "rev-vdW-DF2 force constants of an adsorbate by finite differences in our DFT code, 2 runs (74 atoms): 734 to 1,793 s each on 16 vCPUs (AMD EPYC)."]}